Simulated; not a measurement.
{"material": "amorphous Si₆₈Ca₂₀B₁₂ oxynitride with 60% N", "nominal_atomic_percent": {"B": 5.13, "Ca": 8.55, "N": 34.34, "O": 22.89, "Si": 29.08}, "how_its_cells_were_made": "The learned potential PET-MAD-S 1.6 cooled 6 melts of about 99 atoms (starting temperature 3700 to 4200 K) at 100 to 120 K/ps, with its pressure corrected to DFT's, to 45% of their starting temperature, and then to 300 K in a few ps. VASP, in r²SCAN+rVV10 without spin, then relaxed each glass's atoms and volume at 0 K. Springs kept the hot anions from pairing. So fast a quench leaves more disorder than a real glass has, and the composition may really crystallise or unmix.", "caution": "Some of these results are doubtful; see the notes after them.", "cell": "Number 1 of 6. One cell's values scatter about the glass's.", "atoms_in_the_cell": {"B": 5, "Ca": 8, "N": 33, "O": 22, "Si": 28}, "structure": {"method": "A learned potential's quench, last relaxed in r²SCAN+rVV10 by our DFT code.", "cubic_cell_side_angstrom": 10.653, "positions_angstrom": {"B": [[9.48, 7.42, 1.71], [10.05, 8.42, 5.57], [6.06, 2.16, 4.29], [1.77, 1.15, 3.24], [6.1, 9.08, 6.97]], "Ca": [[5.68, 7.45, 3.47], [0.7, 8.78, 10.52], [2.94, 9.34, 4.02], [9.48, 4.28, 0.68], [6.98, 4.77, 7.69], [8.01, 0.73, 6.17], [4.21, 7.94, 9.84], [9.58, 1.93, 8.95]], "N": [[4.11, 6.77, 7.84], [10.03, 1.72, 5.43], [10.37, 8.48, 2.27], [7.54, 5.47, 10.04], [2.2, 5.29, 6.44], [2.52, 4.9, 1.49], [9.86, 6.13, 2.1], [0.06, 8.27, 6.87], [7.96, 10.22, 10.57], [6.51, 5.7, 2.08], [4.07, 6.49, 4.91], [2.51, 4.57, 9.11], [1.5, 2.18, 2.24], [10.12, 4.7, 5.82], [6.44, 1.18, 1.54], [1.67, 6.54, 3.56], [5.44, 8.55, 6.0], [6.65, 9.28, 2.43], [0.49, 3.32, 7.66], [0.79, 0.06, 3.52], [2.96, 1.08, 3.98], [6.57, 0.88, 4.33], [4.8, 4.07, 7.55], [6.28, 3.2, 3.28], [8.91, 7.99, 9.07], [0.72, 2.64, 10.3], [4.63, 5.75, 10.54], [6.71, 9.81, 7.97], [6.39, 8.1, 10.32], [2.83, 3.94, 4.01], [9.77, 7.26, 4.74], [1.94, 9.58, 8.71], [7.51, 5.32, 4.78]], "O": [[2.18, 6.94, 0.32], [5.26, 1.26, 7.28], [0.06, 5.97, 8.25], [6.12, 3.57, 0.51], [9.71, 9.69, 5.15], [6.6, 1.47, 9.43], [8.43, 7.77, 0.9], [0.02, 0.2, 0.98], [9.18, 10.59, 8.13], [2.97, 2.43, 6.35], [5.0, 2.6, 5.19], [2.34, 0.4, 0.23], [2.69, 1.77, 8.71], [8.53, 6.56, 6.9], [2.75, 8.51, 6.21], [4.05, 2.69, 1.8], [3.61, 7.79, 2.29], [8.76, 0.23, 2.78], [1.31, 10.54, 6.21], [8.44, 2.91, 7.17], [8.6, 2.3, 0.22], [4.39, 10.49, 9.34]], "Si": [[3.52, 5.2, 7.72], [2.71, 3.46, 2.35], [3.3, 2.48, 4.77], [9.75, 7.22, 7.8], [5.66, 2.67, 1.76], [2.78, 0.25, 9.31], [1.54, 9.2, 7.11], [7.08, 0.2, 2.87], [7.13, 9.0, 0.88], [2.55, 6.6, 2.01], [6.11, 5.22, 0.46], [0.17, 0.32, 5.14], [0.04, 6.98, 3.32], [7.72, 7.12, 10.09], [6.85, 4.77, 3.39], [10.19, 10.21, 2.44], [3.05, 5.33, 10.56], [4.1, 7.45, 6.3], [8.24, 9.62, 8.96], [4.5, 2.63, 6.87], [5.7, 0.45, 8.59], [1.12, 1.45, 0.74], [1.64, 3.06, 8.95], [0.67, 4.94, 7.06], [8.94, 5.88, 5.4], [9.89, 3.07, 6.37], [2.69, 5.55, 4.77], [7.45, 1.21, 0.19]]}}, "density": {"method": "The volume that VASP's r²SCAN+rVV10 gave after the learned potential's quench.", "known_error": "It was 4% from the measured density (root mean square) in 45 oxide glasses and dense films.", "g_per_cm3": 2.71}, "thermal_conductivity": {"method": "Calculated by the harmonic theory of Allen and Feldman, in r²SCAN+rVV10 without spin, by our plane-wave PAW DFT code. That relaxed the cell's atoms again at its volume, to 0.003 eV/Å, and found its force constants by perturbation theory, at 500 eV and Γ. They were interpolated to 4×4×4 wavevectors, with the long-ranged forces of the Born charges. A mode's diffusivity sums its couplings to the others by the heat flux, and we gave that sum's delta function a Gaussian's standard deviation of 1.6 meV, which is four spacings of the lower half of the modes. The modes have Bose–Einstein statistics, and the structure is frozen at every temperature. Anharmonicity, the long free paths of sound waves, any electrons' heat and a film's interfaces are left out.", "known_error": "It usually reads low, and it failed its check on films. For about 55 bulk oxide glasses at room temperature, it gave a median 0.8 of the measured value, and 0.65 to 1.1 for eight in ten. About a quarter of those were measured as diffusivities, which we multiplied by our own heat capacities. For 19 oxide and nitride films the median was 0.8 too, but that range was 0.5 to 1.6, and it predicted the changes between one laboratory's films no better than assuming none. In–Zn and In–Ga–Zn oxides read 0.45 to 0.75, and no oxide of Hf or Zr could be checked. Other temperatures are nearly unchecked, and the cold values can be much lower still, as Si₃N₄'s was at 100 K.", "at_300_k_w_per_m_k": 0.95, "along_x_y_and_z_at_300_k_w_per_m_k": [0.796, 1.05, 1.0], "by_temperature_w_per_m_k": {"100 K": 0.413, "150 K": 0.615, "200 K": 0.762, "250 K": 0.869, "300 K": 0.95, "400 K": 1.06, "500 K": 1.13, "600 K": 1.17}}, "dielectric_response": {"method": "Perturbation theory in r²SCAN+rVV10 by our DFT code, on a shifted 2×2×2 mesh, with the ions' part from the harmonic modes at Γ. One soft mode can dominate that part in a cell.", "known_error": "These weren't themselves checked against measurements. In 356 oxide cells both constants were a median 2% above those of a method in VASP, whose static constant erred by about 25% against measured oxides. That one was 1.6 to 1.8 times too high for five of nine films with much La or Zr, and only 0.4 to 0.6 of the four highest measured constants, those of Nb₂O₅, SrTa₂O₆, LaLuO₃ and a bismuth borate.", "electronic_dielectric_constant": 3.32, "static_dielectric_constant": 8.59, "mean_born_charges_e": {"B": 1.85, "Ca": 2.42, "N": -2.25, "O": -1.94, "Si": 3.15}}, "notes_on_the_results": {"caution": ["In this cell, as last relaxed in r²SCAN+rVV10 by our DFT code, boron has only two neighbours within 2 Å at 1 of 5 sites. The learned potential's fast quench often leaves such atoms, which a real glass needn't have. In r²SCAN+rVV10, cells with them typically have a harmonic mode at 1,800 to 2,100 cm⁻¹, which cells without them lack."]}, "run_times": ["r²SCAN+rVV10 relaxation, perturbation theory with a field and Allen–Feldman sums in our DFT code (96 atoms): 390 s on 16 vCPUs (AMD EPYC)."]}